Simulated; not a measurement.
{"formula": "BaGaF5", "space_group": "P2_12_12_1", "property": "point defect", "of": {"defect": "Si on Ga's site"}, "method": {"name": "HSE06 supercell at one k-point, with the atoms held where r²SCAN left them after a search in PBEsol, and corrected for its size", "program": "VASP 6.6.1, with our DFT code for the band gap and the permittivities, and pydefect 0.10.1 for the correction"}, "notes": ["Charges from +1 to −1 were calculated, in a supercell of 112 atoms whose images lie 11.4 Å apart. There, at one mean-value k-point, away from Γ, VASP relaxed eleven defect structures with PBEsol, and then, with r²SCAN, the best at each charge that the defect held. A relaxation stops, often at its first step in the second functional, once it is predicted to gain under 4 meV more in the first or 8 meV in the second, and that gain is counted. One that runs out of steps may have up to 50 meV left. The size correction (after Kumagai and Oba) uses a static permittivity of 8.8 to 9.1 by axis.", "Only the nearest neighbours are listed, so longer bonds may be left out.", "The remaining notes are on the crystal's structure and ground state.", "The gap of a halide in r²SCAN is typically 25 to 35% too narrow, by our tests."], "caution": "Some of these results are doubtful; see the notes after them.", "structure": {"cell": {"a": 4.93, "b": 5.679, "c": 13.933}, "sites": [["Ba", "4a", 0.2243, 0.1561, 0.1586], ["Ga", "4a", 0.1802, 0.1428, 0.4152], ["F", "4a", 0.0158, 0.8619, 0.002], ["F", "4a", 0.0356, 0.8945, 0.4846], ["F", "4a", 0.1189, 0.648, 0.1701], ["F", "4a", 0.1612, 0.0731, 0.8295], ["F", "4a", 0.1905, 0.6018, 0.8447]], "relaxed_in": "r²SCAN", "starting_structure": "a measured one from the Crystallography Open Database"}, "values": {"host_band_gap_eV": 8.54, "stable_charges": [1, 0], "further_charges_may_be_stable": true, "transition_levels": [{"charges": "+1/0", "above_valence_band_eV": 7.69, "below_conduction_band_eV": 0.85}]}, "ground_state": {"method": "r²SCAN", "program": "our DFT code", "energy_above_hull_meV_per_atom": 0, "magnetic_order": "none"}, "notes_on_the_results": {"notes": ["VASP then ran HSE06 on two of the defect's structures and on the perfect cell, with the atoms held. Those are the states that were stable in r²SCAN or might become so, and the hybrid hasn't tested any other charge. The valence-band top is the perfect cell's highest level, moved by r²SCAN's step from its k-point to the true top, and the gap of 8.5 eV is HSE06's by our DFT code.", "As the Fermi level rises through the gap, the defect's charge goes from +1 to 0. (+1/0) lies 7.69 eV above the valence-band top and 0.85 eV below the conduction-band bottom. No negative state was found to be stable in the gap (but no starting structure put a second electron into the first one's distortion).", "Counting from the valence-band top, the study from r²SCAN's energies, in the same gap, has (+1/0) at 6.50 eV. That study's energy at a charge of 0 isn't plain r²SCAN's, whose self-interaction tends to spread a carrier. The trapped electron's energy is taken from its orbital, as calculated in the same structure without that carrier.", "At a charge of +1, it has 6 F at 1.67 to 1.75 Å, where Ga had 6 F at 1.85 to 1.95 Å. At a charge of 0, with one unpaired electron and 63% of the atoms' spin on one Ga, it has 6 F at 1.65 to 1.74 Å, where Ga had 6 F at 1.85 to 1.95 Å.", "With self-interaction taken out, the study in r²SCAN traps an electron 2.04 eV from the conduction-band bottom, at a charge of 0. Methods can differ by half an eV or more on such a carrier, even on one structure.", "HSE06 often makes so wide a gap too narrow, by a few tenths of an eV or, in the widest, by over 2 eV, so levels may lie further from one edge or both than is given, and one just inside the true gap may be missed.", "The remaining notes are on the crystal's structure and ground state.", "Learned potentials relaxed some other structures of this formula and put them higher, and DFT didn't calculate them, so one may still be lower."], "on_the_method": {"known_error": "Twenty donors' levels were 0.13 eV from measured ones on average, but the eight deeper than 0.1 eV were 0.3 off and the worst 1.2."}}, "run_times": {"this_property": ["Our DFT code, r²SCAN single point (28 atoms, 24 k-points): 24 s on 4 vCPUs (AMD EPYC).", "Our DFT code, HSE06 single point with band energies (28 atoms, 18 k-points, bands at 1 k-point): 2.1 min on 16 vCPUs (AMD EPYC).", "Our DFT code, r²SCAN single point with band energies (28 atoms, 64 k-points, bands at 4 k-points): 36 s on 4 vCPUs (AMD EPYC).", "Our DFT code, r²SCAN DFPT Γ-point phonons, permittivity and Born charges with their ground state (28 atoms, 24 k-points, further k-points of its own for the field's response): 1.9 min on 16 vCPUs (AMD EPYC).", "pydefect, finite-size charge corrections, 15 runs: 2 to 4 s each on 4 vCPUs (AMD EPYC), summing to 40 s.", "Its runs, timed or not, include those on the perfect crystal, and the semilocal search for the defect's structures."]}}